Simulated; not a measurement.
{"molecule": "SiEt(OMe)3", "what": "The cross section and rate for the ionisation of ethyltrimethoxysilane by electrons, with its polarisability, in the gas", "formula": "C5H14O3Si", "ligands": {"Et": "ethyl", "OMe": "methoxo"}, "about": "Each species is calculated as one molecule in vacuum, in its lowest form found. Molecules are chosen to fill series, and some have never been made.", "series": ["The ions of Si(OMe)3X, in the gas", "The ions of SiEtX3, in the gas", "The ions of SiEt₄₋ₙ(OMe)ₙ, in the gas", "The ions of SiEt(OMe)ₙ, in the gas"], "method": {"structure": "The lowest form found of the neutral, a singlet, from starts that the learned potential OrbMol-v2 proposed. It was relaxed in ωB97X-D3(BJ), in PySCF.", "cross_section": "The binary-encounter-Bethe (BEB) model of Kim and Rudd (Phys. Rev. A 50, 3954), a formula with no fitted constant, on the binding and kinetic energies of Hartree–Fock orbitals from PySCF 2.15.1. Those are in def2-TZVP. The level with the largest share (94%) of the orbital that ωB97X-D3(BJ)'s ion lacks is moved to ωB97M-V's vertical ionisation energy, as is any that lies above that, and the others keep Hartree–Fock's energies, which are often too deep. The rates depend strongly on those levels, so they're rougher than the peak. It's the total over all the ions that a collision gives, but leaves out excitation followed by autoionisation. Orbitals of like energies are listed together. Atoms beyond Ne have that basis uncontracted, and SBKJC core potentials, after Huo and Kim (Chem. Phys. Lett. 319, 576). Ionisation from those cores is left out.", "on_G₀W₀'s_levels": "The same sum, on ωB97X-D3(BJ)'s orbitals in that basis, with their binding energies from PySCF's G₀W₀ (density-fitted, by analytic continuation), and with no level moved. Each estimates a band of the photoelectron spectrum, without spin–orbit coupling, though beyond about 20 eV a real band often breaks up into satellites. Levels that DFT puts deeper than 40 eV only keep DFT's energies, and are marked so. A level's make-up is Löwdin's, in the free atoms' orbitals.", "dipole_and_polarisability": "ωB97M-V without its VV10 term, in PySCF, with all electrons in x2c-TZVPPall and diffuse functions. The polarisability is the electronic part alone, from the dipole in small static fields."}, "checks_against_measurements": ["On 13 measured peak cross sections of main-group molecules (etchants, CO2 and halides of Si, Ga, Ge and Sn), BEB on Hartree–Fock's levels is off by a mean of 1.54 Å² (20.6%), and it misses the limits that were set beforehand (20% in values, 50% in their differences, and 85% of those with the right sign). Its mean signed error is -9.8%, and its largest is 3.71 Å². Its differences between related molecules are 38% off, and 10 of the 11 that are clearly not zero have the right sign. On those 13, BEB on G₀W₀'s levels is off by 22.7%, and misses the limits too. On 7 more (alcohols, oxides of nitrogen and C2H2), which are too few to judge, the two are off by 12.5% and 20.6%, or 16.1% and 19.5% with a rough value for SiMe4.", "The rates, and the cross sections away from the peak, aren't checked.", "On 240 measured photoelectron bands up to 20 eV, of 50 small closed-shell molecules with no metal (matched in order), G₀W₀ is off by a mean of 0.24 eV (1.6%) and at most 1.0 eV, which passes the limit of 3% that was set beforehand. On 58 measured first bands of closed shells, many with heavy atoms, G₀W₀ is off by a mean of 0.15 eV (1.3%) and at most 0.5 eV, which passes the limit of 3% that was set beforehand. Radicals' aren't checked.", "On 16 measured polarisabilities (of hydrides, halides, three metallocenes and OsO4), ωB97M-V is off by a mean of 0.31 Å³ (3.6%), which passes the limit of 6% that was set beforehand, as do its trends. It had no case like this one, so this counts as unchecked."], "vertical_ionisation_energy_eV": {"ωB97M-V": 9.99, "PBE0-D3(BJ)": 9.55, "r²SCAN-D4": 9.15, "B2GP-PLYP-D3(BJ)": 9.94, "CCSD(T)": 10.19}, "Hartree–Fock_orbitals_[binding_eV,kinetic_eV,electrons]": [[11.4, 41.6, 2, "moved to the ionisation energy"], [12.2, 52.9, 4], [12.7, 49.5, 4], [13.2, 34.9, 4], [13.6, 40.5, 2], [13.9, 33.9, 2], [15.5, 30.7, 2], [16.0, 29.2, 2], [16.2, 40.9, 4], [16.6, 35.5, 2], [16.8, 39.2, 2], [17.3, 35.5, 4], [18.0, 41.3, 4], [19.5, 41.4, 2], [22.8, 33.2, 2], [25.1, 41.2, 6], [27.6, 33.8, 2], [36.3, 70.7, 4], [37.2, 65.3, 2], [306.1, 436.0, 10], [559.0, 794.4, 6]], "BEB_cross_section_Å²": {"10 eV": 0.000724, "12 eV": 0.23, "15 eV": 1.54, "20 eV": 5.4, "30 eV": 12.2, "50 eV": 18.4, "70 eV": 20.1, "100 eV": 20.1, "200 eV": 16.5, "500 eV": 9.91, "1000 eV": 6.06}, "its_peak": {"eV": 83, "Å²": 20.3}, "BEB_rate_coefficient_for_Maxwellian_electrons_m³_per_s": {"kT = 2 eV": {"value": 2.4e-16, "with_the_methods'_highest_and_lowest_ionisation_energies": [2.2e-16, 3.1e-16]}, "kT = 3 eV": {"value": 2.4e-15, "with_the_methods'_highest_and_lowest_ionisation_energies": [2.3e-15, 2.8e-15]}, "kT = 5 eV": {"value": 1.9e-14, "with_the_methods'_highest_and_lowest_ionisation_energies": [1.9e-14, 2e-14]}, "kT = 10 eV": {"value": 1.2e-13, "with_the_methods'_highest_and_lowest_ionisation_energies": [1.2e-13, 1.2e-13]}}, "on_G₀W₀'s_levels": {"G₀W₀_levels_[binding_eV,kinetic_eV,electrons,make-up]": [[10.4, 47.5, 2, "43% O 2p, 36% C 2p"], [10.9, 56.5, 4, "72% O 2p"], [11.4, 53.6, 2, "64% O 2p"], [11.7, 52.9, 2, "61% O 2p"], [12.1, 43.1, 2, "40% O 2p, 26% H 1s"], [12.6, 35.8, 4, "40% C 2p, 35% H 1s"], [13.1, 33.2, 2, "75% C 2p"], [14.5, 32.2, 2, "57% C 2p, 25% H 1s"], [15.0, 34.3, 4, "52% C 2p, 26% H 1s"], [15.3, 37.1, 4, "47% C 2p, 26% O 2p"], [15.6, 36.5, 2, "44% C 2p, 31% O 2p"], [15.9, 32.9, 4, "45% C 2p, 28% O 2p"], [16.5, 41.1, 4, "44% O 2p, 32% C 2p"], [17.8, 41.3, 2, "39% O 2p, 27% C 2p"], [20.4, 34.2, 2, "38% C 2s, 34% H 1s"], [22.4, 44.0, 4, "38% C 2s, 32% H 1s"], [22.8, 40.6, 2, "38% C 2s, 27% H 1s"], [24.1, 34.6, 2, "59% C 2s, 27% H 1s"], [30.9, 70.9, 4, "66% O 2s"], [31.7, 64.7, 2, "63% O 2s"], [280.1, 435.6, 10, "99% C 1s", "DFT's"], [522.6, 793.8, 6, "100% O 1s", "DFT's"]], "BEB_cross_section_Å²": {"12 eV": 0.381, "15 eV": 2.26, "20 eV": 7.12, "30 eV": 14.7, "50 eV": 21.3, "70 eV": 23.0, "100 eV": 22.7, "200 eV": 18.4, "500 eV": 11.0, "1000 eV": 6.68}, "its_peak": {"eV": 80, "Å²": 23.1}, "BEB_rate_coefficient_for_Maxwellian_electrons_m³_per_s": {"kT = 2 eV": 3.4e-16, "kT = 3 eV": 3.3e-15, "kT = 5 eV": 2.5e-14, "kT = 10 eV": 1.4e-13}, "agreement": "Its first level, at 10.42 eV, is 4% above ωB97M-V's vertical ionisation energy. Its peak is 14% above that on Hartree–Fock's levels, and its rate at kT = 3 eV is 39% above theirs."}, "in_ωB97M-V": {"dipole_moment_D": 1.11, "mean_polarisability_Å³": 14.5}, "atoms_in_ωB97X-D3(BJ)_Å": "Si 0.000 0.000 0.000; C 0.433 2.675 -0.819; C 0.579 1.721 0.375; H 1.002 2.312 -1.689; H 0.794 3.688 -0.581; H -0.620 2.756 -1.130; H 0.014 2.102 1.243; H 1.632 1.665 0.702; C 2.140 -1.127 -1.163; O 0.797 -0.685 -1.254; H 2.258 -1.884 -0.371; H 2.426 -1.572 -2.127; H 2.826 -0.287 -0.951; C -2.314 -1.029 -0.857; O -1.580 0.099 -0.406; H -3.360 -0.723 -1.012; H -1.909 -1.409 -1.808; H -2.291 -1.845 -0.115; C -0.347 -0.765 2.545; O 0.232 -1.011 1.277; H -0.177 -1.644 3.186; H 0.111 0.113 3.034; H -1.435 -0.593 2.468", "run_times": ["ωB97X-D3(BJ) relaxations of a neutral species, with its vibrations, and its single points in four functionals and with spin–orbit coupling, and its ions at that structure, its Hartree–Fock orbitals and its dipole in small fields, in PySCF (23 atoms): 2,052 s on 8 vCPUs (AMD EPYC).", "ωB97X-D3(BJ) single points of a neutral and its cation, with the neutral's Hartree–Fock orbitals and G0W0 levels, in PySCF (23 atoms): 163 s on 8 vCPUs (Intel Xeon)."]}